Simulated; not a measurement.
{"film": "amorphous In–Ga oxide (In:Ga = 1:1)", "defect": "one added H", "method": "Plane-wave PAW DFT in VASP 6.6.1, with the potentials In_d, Ga_d_GW, Zn, O and H, at 450 eV, in a periodic amorphous cell of about 72 metal atoms, made self-consistent at the one k-point (¼, ¼, ¼). Each run begins with a rough one in PBEsol, which in a charged cell gives a BRMIX warning, as it starts from neutral atoms. Every run is a single point at a structure that r²SCAN relaxed in our DFT code, in a cell that a learned potential had quenched. A defect's structure is a minimum from a search about one site. It needn't be the lowest there, nor its charge the stable one. The cell has one defect for about 100 O, and a uniform background cancels any charge. Its O are matched to the perfect film's by the least movement, which also names any vacant site, and a distance from the defect is from the nearest of that site and its H. r²SCAN and LAK are meta-GGAs, and HSE06 is a screened hybrid. A quadrupole coupling, as NMR sees it, is C_Q = eQV_zz/h, where V_zz is the largest principal value in size of the electric field gradient at the nucleus, with the atoms at rest and no spin. η is that tensor's asymmetry, from 0 to 1, and near 1 the sign of C_Q means little. Q is 2.85783 for ²H, −25.58 for ¹⁷O, 772 for ¹¹⁵In, 107 for ⁷¹Ga and 122 for ⁶⁷Zn, in mb (Pyykkö, Mol. Phys. 116, 1328, 2018), the last good to 8%. The cores are frozen, so their polarisation is left out. The atoms described are any H, any hydroxyl's O, the nearest metal to any H on metal and, where electrons are trapped, the nearby metal or pair of metals whose spheres gain most s electrons in r²SCAN. Beside an H, those must also match the metals that hold the electrons in our DFT code. If that leaves no O or no metal, the most changed one is added, which is that within 4 Å whose 1s level the defect moves most, up or down. In, Ga and Zn count as bonded to O within 2.65, 2.35 and 2.5 Å, and to H within 2.45, 2.2 and 2.25, and H to O within 1.3.", "film's_making": "The film is modelled by 8 cubic, periodic and stoichiometric cells of 180 atoms, with no surface and no hydrogen of their own. A learned potential cooled each from a melt, at 10 K/ps from 1,900 to 700 K, at no pressure. r²SCAN relaxed the cells to zero pressure, though a cube keeps a shear stress of about 1 GPa, and aged them: it put a vacancy (neutral, and +2) or a proton at each O, or a hydride beside each metal atom, relaxed, undid that and relaxed again, and kept any form that was over 0.04 eV lower with no O–O or metal–metal bond. A wider search can still find lower ones. A sputtered or ALD film isn't made so, and its structure may differ.", "known_errors": "Against PySCF's r²SCAN with all electrons in 11 small molecules, the gradients at In, Ga and Zn were on average 10 to 12% too small with the usual potentials, and 2 to 4% with semicore ones, which free the next s and p shells. With either they were about 4% too small at O, and 3% too large at H. In four cells of amorphous InGaZnO₄, semicore potentials raised In's by 10%, Ga's by 9% and Zn's by 4%. No value here is corrected for that. In five defects' cells with the usual potentials, a cutoff of 600 eV or four k-points moved an element's in r²SCAN by under 1% on average. No larger cell was tried, and no second code has repeated a film.", "lab_check": "Against seven measured couplings of Zn, Ga and O in crystalline oxides and hydroxides, r²SCAN's median miss was 20%, which misses our bar of 15%, LAK's 20% and HSE06's 18%. r²SCAN's were 20 to 26% too small at three Ga, 43% at the one Zn, and up to 17% too large at three O. With semicore potentials, which we tried afterwards, its median miss was 18%. We found none at In or H, or in a film.", "series": "Quadrupole couplings: added H atoms in amorphous In–Ga oxide (In:Ga = 1:1)", "cell": {"name": "cell 6, site 76", "atoms_with_no_defect": "In36 Ga36 O108", "side_Å": 13.23, "film's_density_g/cm³": 6.02}, "charge": "+1", "hydrogen_is": "a hydroxyl", "atoms_within_4_Å_of_the_defect_or_described_below,_by_their_numbers_in_this_cell,_xyz_in_Å": "H 180: 0.00 0.00 0.00; O 84: -0.55 -0.43 -0.67; O 76: -0.31 2.35 -0.31; In 27: -1.56 1.12 -1.62; O 132: 1.87 0.06 1.67; Ga 52: -1.44 -2.06 -0.25; O 81: 0.48 -2.57 0.41; O 116: 2.41 -0.12 -1.10; Ga 37: 1.96 -1.82 -0.49; Ga 41: 0.67 0.64 2.92; Ga 53: 2.93 0.89 0.36; O 176: -0.41 2.12 2.66; O 111: -0.30 -0.81 3.36; O 103: -3.17 -1.44 -0.51; O 152: -1.85 -2.69 1.56; O 82: -3.12 0.08 1.90; In 7: 0.11 -2.69 2.48; Ga 40: -0.72 3.50 1.11; O 149: -3.41 1.42 -0.77; O 171: -1.13 -3.21 -1.66; O 148: -0.73 2.48 -2.95; O 155: 2.95 2.61 -0.18; O 170: 1.92 -2.88 -1.96; O 85: -2.45 -0.11 -3.14", "about_this_form": ["The film doesn't go back once this defect is undone, so its changes include a lasting rearrangement."], "nuclei": [{"nucleus": "²H of atom 180", "is": "a hydroxyl's H", "neighbours_(and_how_many_O_each_metal_has)": "nearest O at 0.966 and 2.39 Å; its O has Ga at 1.90 Å (5 O), In at 2.08 Å (5 O)", "C_Q_MHz": {"r²SCAN": 0.297, "LAK": 0.298, "HSE06": 0.299}, "η": {"r²SCAN": 0.05, "LAK": 0.06, "HSE06": 0.05}}, {"nucleus": "¹⁷O of atom 84", "is": "a hydroxyl's O", "neighbours_(and_how_many_O_each_metal_has)": "Ga at 1.90 Å (5 O), In at 2.08 Å (5 O); H at 0.966 Å", "from_the_defect_Å": 0.97, "in_the_perfect_film": "Ga at 1.89 Å (5 O), Ga at 1.89 Å (4 O), In at 2.10 Å (5 O)", "moved_from_there_Å": 0.8, "in_the_perfect_film_in_r²SCAN": {"C_Q_MHz": 5.94, "η": 0.71}, "C_Q_MHz": {"r²SCAN": -6.88, "LAK": -7.08, "HSE06": -6.89}, "η": {"r²SCAN": 0.87, "LAK": 0.77, "HSE06": 0.92}}, {"nucleus": "⁷¹Ga of atom 41", "is": "the most changed metal within 4 Å", "neighbours": "O at 1.80, 1.82, 1.85 and 1.93 Å; nearest metal In at 3.00 Å", "from_the_defect_Å": 3.06, "in_the_perfect_film": "O at 1.85, 1.86, 1.88 and 1.89 Å; nearest metal In at 3.19 Å", "moved_from_there_Å": 1.39, "in_the_perfect_film_in_r²SCAN": {"C_Q_MHz": -6.6, "η": 0.26}, "C_Q_MHz": {"r²SCAN": 20.3, "LAK": 20.3, "HSE06": 21.2}, "η": {"r²SCAN": 0.17, "LAK": 0.17, "HSE06": 0.17}}], "other_atoms_within_4_Å": {"columns": "the atom (and its neighbours), its distance from the defect in Å, C_Q in MHz in the perfect film in r²SCAN, the same here in r²SCAN, LAK and HSE06, and η here in r²SCAN", "rows": ["O 76 (InGa2) 2.39 3.07 3.59 3.32 3.76 0.85", "In 27 (5 O) 2.51 181 91 89 95 0.32", "O 132 (InGa2) 2.51 5.08 4.00 3.78 4.16 0.59", "Ga 52 (5 O) 2.52 12.0 -13.3 -13.4 -13.8 0.44", "O 81 (In2Ga2) 2.65 -3.34 -2.85 -2.69 -2.99 0.97", "O 116 (InGa2) 2.65 4.49 4.87 4.55 5.02 0.33", "Ga 37 (4 O) 2.72 17.5 16.4 16.5 16.9 0.33", "Ga 53 (4 O) 3.09 15.2 17.4 17.4 18.1 0.55", "O 176 (In2Ga2) 3.42 2.94 3.25 2.97 3.43 0.59", "O 111 (In2Ga) 3.47 5.61 4.92 4.54 5.20 0.48", "O 103 (InGa2) 3.51 3.38 3.76 3.60 3.89 0.97", "O 152 (In2Ga2) 3.62 2.37 -2.06 -2.02 -2.08 0.64", "O 82 (InGa2) 3.65 5.65 5.62 5.25 5.84 0.33", "In 7 (5 O) 3.66 -127 87 84 92 0.61", "Ga 40 (5 O) 3.75 17.4 21.2 21.4 22.0 0.64", "O 149 (InGa2) 3.78 5.08 5.13 4.72 5.41 0.24", "O 171 (In2Ga) 3.79 4.49 4.82 4.45 5.03 0.62", "O 148 (In3Ga) 3.93 -1.94 -1.73 -1.55 -1.85 0.26", "O 155 (InGa2) 3.95 5.15 5.06 4.68 5.27 0.35", "O 170 (InGa2) 3.98 -6.01 -5.82 -5.52 -6.00 0.66", "O 85 (In2Ga) 3.99 6.01 5.71 5.24 6.00 0.24"]}, "run_times": ["r²SCAN ground state, with core levels and field gradients, in VASP, 2 runs (180 to 181 atoms): 452 to 664 s each on 16 vCPUs (AMD EPYC).", "LAK ground state, with core levels and field gradients, in VASP (181 atoms): 853 s on 16 vCPUs (Intel Xeon).", "HSE06 ground state, with core levels and field gradients, in VASP (181 atoms): 4,440 s on 16 vCPUs (AMD EPYC)."]}